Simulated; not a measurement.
{"formula": "Ba4Sr3Au", "space_group": "P4/mmm", "property": "electric field gradients and quadrupole couplings", "method": {"name": "r²SCAN", "program": "dft", "known_error": "In our tests on 74 crystals, none a known magnet or with a U, 83 quadrupole couplings lay typically 10% from the measured ones, but small ones can be far off, and in four salts with nearly degenerate d orbitals Fe's Mössbauer splittings were mostly 1.6 to 3 times too large."}, "notes": ["The gradients are for atoms at rest. Vzz is the tensor's principal value of largest size. A coupling is the size of eQVzz/h, for the isotope's tabulated quadrupole moment Q (Stone, IAEA, INDC(NDS)-0833, 2021). A site's number counts its element's sites in the structure's order. The gradients are calculated with harder PAW data than usual, which can change the gradients at elements other than Au by about a tenth.", "Spin–orbit coupling is left out, which can move the gradients at and beside Au. In our tests it moved some heavy elements' by next to nothing, and Bi's in Bi₂Se₃ by over half.", "The remaining notes are on the crystal's structure and ground state.", "r²SCAN can give a metal moments that are too large, or that the real one lacks, and can choose the wrong order."], "caution": "Some of these results are doubtful; see the notes after them.", "structure": {"cell": {"a": 4.15, "c": 24.647}, "sites": [["Ba", "2g", 0, 0, 0.1403], ["Ba", "2g", 0, 0, 0.4245], ["Sr", "1c", 0.5, 0.5, 0], ["Sr", "2h", 0.5, 0.5, 0.2795], ["Au", "1d", 0.5, 0.5, 0.5]], "relaxed_in": "r²SCAN", "starting_structure": "a calculated one from the Alexandria database"}, "values": {"sites": {"Ba1": {"Vzz_1e21_V_per_m2": -4.78, "asymmetry": 0.0, "isotope": "137Ba", "quadrupole_coupling_size_MHz": 27.3, "highest_NQR_line_MHz": 13.7}, "Ba2": {"Vzz_1e21_V_per_m2": 2.17, "asymmetry": 0.0, "isotope": "137Ba", "quadrupole_coupling_size_MHz": 12.4, "highest_NQR_line_MHz": 6.2}, "Sr1": {"Vzz_1e21_V_per_m2": -1.93, "asymmetry": 0.0, "isotope": "87Sr", "quadrupole_coupling_size_MHz": 14.2, "highest_NQR_line_MHz": 2.37}, "Sr2": {"Vzz_1e21_V_per_m2": -1.69, "asymmetry": 0.0, "isotope": "87Sr", "quadrupole_coupling_size_MHz": 12.4, "highest_NQR_line_MHz": 2.07}}}, "ground_state": {"method": "r²SCAN", "program": "dft", "energy_above_hull_meV_per_atom": 36, "magnetic_order": "ferromagnetic", "kind_of_order_is_decided_in_this_method": false}, "notes_on_the_results": {"notes": ["The run for the nuclei lost most of the crystal's weak moments, so its values aren't those of the magnetic state.", "At Au, a coarser mesh of k-points changes the gradient by 6%.", "At Ba1, Ba2, Sr1 and Sr2, a coarser mesh of k-points may change the gradient by up to a quarter, or by 0.04 × 10²¹ V/m² where it is small.", "The remaining notes are on the crystal's structure and ground state.", "The magnetic order is undecided, since a rougher run with opposed spins, which are slight within the atomic spheres, ended near or below parallel spins and wasn't followed up."]}, "run_times": {"this_property": ["r²SCAN single point with electric field gradients, 2 runs (8 atoms, spin-polarised, 800 eV cutoff): 3.3 min (484 k-points) and 12 min (968 k-points) on 16 vCPUs (AMD EPYC).", "r²SCAN single point, 2 runs (8 atoms, 200 k-points, spin-polarised): 3.4 to 5.3 min each on 4 vCPUs (AMD EPYC).", "Together these used 4.6 vCPU-hours."]}}